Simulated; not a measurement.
{"formula": "C15H9NO2", "space_group": "P-1", "property": "Bader charges", "method": {"name": "r²SCAN+rVV10, with Bader's analysis of the density", "program": "our DFT code", "known_error": "In our tests on over 100 crystals, our DFT code's and VASP's mean charges of an element differed by 0.01 e in the median, and by about 0.3 e at most, in perchlorates, where our DFT code's match a calculation with all the electrons."}, "notes": ["Sites are numbered by element in the order of the structure's list, and are given only where an element's atoms differ by 0.05 e or more.", "A Bader charge is not an oxidation state: in a salt it's usually smaller, and in an alloy it also counts how the atoms share the space.", "Our own script averages the atoms' charges, and gives any maximum of the density on a bond between two like atoms of a non-metal or metalloid to those atoms."], "caution": "The crystal's structure or ground state is in some doubt; see the notes after the results.", "values": {"mean_charges_e": {"C": 0.19, "H": 0.07, "O": -1.13, "N": -1.26}, "charges_of_unlike_sites_e": {"C1": -0.03, "C2": -0.02, "C3": -0.04, "C4": -0.01, "C5": 0.43, "C6": -0.05, "C7": 0.68, "C8": 1.02, "C9": -0.01, "C10": 0.0, "C11": -0.02, "C12": -0.03, "C13": 1.0, "C14": -0.04, "C15": -0.02, "H1": 0.09, "H2": 0.08, "H3": 0.13, "H4": 0.06, "H5": 0.08, "H6": 0.03, "H7": 0.1, "H8": 0.06, "H9": 0.03}, "mean_basin_volumes_Å3": {"C": 9.7, "H": 6.3, "O": 17.3, "N": 15.6}}, "structure": {"cell": {"a": 3.652, "b": 11.955, "c": 12.95, "alpha": 115.26, "beta": 92.2, "gamma": 94.83}, "sites": [["C", "2i", 0.0126, 0.4397, 0.1286], ["C", "2i", 0.0183, 0.3355, 0.2529], ["C", "2i", 0.0799, 0.3373, 0.1483], ["C", "2i", 0.1134, 0.563, 0.6613], ["C", "2i", 0.1214, 0.4573, 0.7861], ["C", "2i", 0.1804, 0.4596, 0.6796], ["C", "2i", 0.3147, 0.2607, 0.7383], ["C", "2i", 0.3243, 0.3536, 0.5904], ["C", "2i", 0.3272, 0.0343, 0.6812], ["C", "2i", 0.3785, 0.1571, 0.7662], ["C", "2i", 0.3913, 0.9369, 0.7083], ["C", "2i", 0.4336, 0.9164, 0.0953], ["C", "2i", 0.4413, 0.2552, 0.6276], ["C", "2i", 0.4873, 0.0383, 0.1802], ["C", "2i", 0.5027, 0.819, 0.1217], ["H", "2i", 0.0643, 0.4409, 0.0471], ["H", "2i", 0.0719, 0.2561, 0.2686], ["H", "2i", 0.1716, 0.564, 0.5804], ["H", "2i", 0.1829, 0.2586, 0.0807], ["H", "2i", 0.2324, 0.0147, 0.5944], ["H", "2i", 0.3319, 0.8979, 0.0091], ["H", "2i", 0.3537, 0.8424, 0.6414], ["H", "2i", 0.4553, 0.7233, 0.0577], ["H", "2i", 0.431, 0.1142, 0.1592], ["O", "2i", 0.3432, 0.8157, 0.4265], ["O", "2i", 0.3635, 0.3405, 0.4931], ["N", "2i", 0.1831, 0.3584, 0.8119]], "relaxed_in": "r²SCAN+rVV10", "starting_structure": "a measured one from the Crystallography Open Database"}, "ground_state": {"method": "r²SCAN+rVV10", "program": "our DFT code", "energy_above_hull_meV_per_atom": 269, "magnetic_order": "none"}, "notes_on_the_results": {"notes": ["The remaining notes are on the crystal's structure and ground state.", "Its volume ends 8% smaller than in the measured structure from which it began. The calculation leaves out thermal and zero-point expansion.", "In our tests on crystals of molecules, so narrow a gap in r²SCAN+rVV10 was typically 25 to 40% narrower than HSE06's, which may itself be too narrow."]}, "run_times": {"this_property": ["Our DFT code, r²SCAN+rVV10 single point with Bader charges (54 atoms, 90 k-points): 34 s on 16 vCPUs (AMD EPYC)."]}}